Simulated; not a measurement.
{"step": "acac* → CH3C(O)CC(CH3)O* + H*", "abbreviations": {"acac": "acetylacetonate, C5H7O2"}, "face": "Ir(111)", "about": "Part of a network of reactions for the thermal atomic layer deposition of Ir on itself. The slab was cut from the crystal at rev-vdW-DF2's lattice (a = 3.859 Å), and is 11.1 Å thick, with its lowest 67% of atoms held. In rev-vdW-DF2's tests of this slab with Cl, CO and an adatom, a finer k-mesh than the energies' moved an energy of adsorption by up to 0.02 eV (1.0%), a wider cell (where the site was the same) by 0.05 eV (2.3%), and more held layers by 0.06 eV (2.9%), where the percentages are of those energies' mean size.", "method": "Plane-wave PAW DFT in our DFT code. rev-vdW-DF2 made the structures and vibrations, from starts that learned potentials proposed, and r²SCAN+rVV10, optB88-vdW and RPBE are single points on those structures. optB88-vdW is close kin to rev-vdW-DF2, so their agreement shows little, and RPBE has no dispersion, so it binds large fragments too weakly. A star marks what is adsorbed. Each fragment is alone in its cell on a clean face, where a film that grows is crowded and rough. Energies are electronic, with no zero-point energy unless they say so. The slab is Ir96, with its lowest 64 atoms held, in a cell of 1.03 nm² by 30 Å, with a dipole correction. Its k-mesh is 2×2 shifted for structures and 3×3 shifted for energies, which are extrapolated from a Gaussian smearing of 0.2 eV. Each energy had a search for lower electronic states. rev-vdW-DF2's also tested for a magnet, and the other methods have spin only where it found one. Wavenumbers are with the slab held still, so by the reduced mass the stretch of a bond to one of its atoms is too low, by up to about half where that atom is much the lighter. Reactants and products are each at their lowest found, and apart, from runs that aren't among those timed here. Atoms count as bonded within 1.22 times the sum of their covalent radii plus 0.1 Å, and hollows of different stacking aren't told apart.", "search": "The learned potential PET-MAD began 18 scans and 40 guesses with the bonds half made, and refined the lowest, which it also tried at 24 other places. Another learned potential climbed from 32 copies of the lowest tops. DFT tried 3 of the lowest paths, and a lower one may exist. Moves between sites and conformers are taken to be faster than the step. One calculator jumped between all these structures, which is the likely cause of any warning on its trajectory's energy.", "known_errors": ["Against 15 barriers of small molecules on Ru, Rh, Ir and NiAl, derived from measurements (three are those of functionals that match molecular beams, one of them RPBE), the mean absolute error was 0.41 eV (46% of the mean size) in rev-vdW-DF2, 0.50 (55%) in r²SCAN+rVV10, 0.35 (39%) in optB88-vdW and 0.16 (18%) in RPBE. On average rev-vdW-DF2 put the 7 from the gas 0.56 eV (77%) too low, the 5 splittings on the surface 0.29 eV (31%) too low and the 3 recombinations 0.28 eV (22%) too high. In rev-vdW-DF2, 29 differences between them of over 0.2 eV (0.87 on average) were 58% off, and 86% had the right sign. So rev-vdW-DF2 missed our pass mark (0.2 eV and 25%, with differences under 50% off and 85% right in sign). RPBE met it. Trends between faces are barely tested. No measured case had a halogen, a precursor or a large ligand, or was on Mo or a silicide.", "A random 162 steps were searched again on PET-MAD alone, about three times as hard and from another seed. In rev-vdW-DF2 its top was over 0.1 eV lower (about 14% of a typical barrier) in 24, and that much higher in 11. Only 10 of the lower ones were converged saddles that lead to the products, and those were at most 0.5 eV lower.", "As a test of the program alone, VASP made r²SCAN+rVV10 single points on the same structures for 1099 steps of smaller fragments without spin. Its barriers differed from our DFT code's by a mean 0.004 eV (0.6% of their mean size), and by at most 0.03."], "outcome": "The top is a saddle that was converged on DFT's forces, with a negative curvature along its mode. DFT relaxations from its two sides gave the structures before and after it. Those could stop at 0.05 eV/Å, so either may be a shelf and no true minimum.", "top_above_the_reactants_eV": {"rev-vdW-DF2": 0.5, "r²SCAN+rVV10": 0.52, "optB88-vdW": 0.51, "RPBE": 0.32, "range": "0.20 eV, 43% of their mean size (0.02 eV without RPBE)"}, "reaction_energy_eV": {"rev-vdW-DF2": -0.39, "r²SCAN+rVV10": -0.48, "optB88-vdW": -0.36, "RPBE": -0.46, "range": "0.12 eV, 28% of their mean size (0.12 eV without RPBE)", "signs": "agree"}, "rates": {"about": "By transition-state theory, at kT/h over the highest in free energy of the top and the two sides, with no tunnelling, diffusion or count of equivalent paths. Where two fragments meet, a constant is per site, and is to be multiplied by both coverages. The adsorbate's atoms vibrate harmonically on a rigid slab, with imaginary modes and those under 50 cm⁻¹ raised to that, which understates the entropy of what is loosely bound.", "°C": [200, 300, 400], "forward": {"rev-vdW-DF2_zero_point_change_to_the_top_eV": -0.13, "rev-vdW-DF2_prefactor_over_the_top_at_300_°C_per_s": "2.3e+13", "log10_rate_constant_per_s": {"rev-vdW-DF2": [9.4, 10.2, 10.7], "r²SCAN+rVV10": [9.2, 10.0, 10.5], "optB88-vdW": [9.2, 10.0, 10.6], "RPBE": [11.2, 11.7, 12.0], "range": [2.0, 1.7, 1.5], "range_without_RPBE": [0.2, 0.2, 0.2]}}, "backward": {"rev-vdW-DF2_zero_point_change_to_the_top_eV": -0.03, "rev-vdW-DF2_prefactor_over_the_top_at_300_°C_per_s": "3.4e+12", "log10_rate_constant_per_s": {"rev-vdW-DF2": [3.5, 5.1, 6.2], "r²SCAN+rVV10": [2.2, 4.0, 5.3], "optB88-vdW": [3.6, 5.1, 6.2], "RPBE": [4.5, 5.9, 6.9], "range": [2.3, 1.9, 1.6], "range_without_RPBE": [1.4, 1.1, 0.9]}}}, "in_rev-vdW-DF2": {"apart": {"acac*": "O to 1 Ir (×2); C to 1 Ir (×2)", "CH3C(O)CC(CH3)O*": "O to 1 Ir (×2); C to 2 Ir", "H*": "H to 1 Ir"}, "along_the_path": {"before": {"eV_against_the_top_on_the_structures_mesh": -0.12, "parting_C7–H8_Å": 1.16, "bonded": "O to 1 Ir (×2); C to 1 Ir"}, "top": {"eV_against_the_top_on_the_structures_mesh": 0.0, "parting_C7–H8_Å": 1.48, "bonded": "O to 1 Ir (×2); C to 1 Ir; H to 1 Ir"}, "after": {"eV_against_the_top_on_the_structures_mesh": -0.41, "parting_C7–H8_Å": 2.67, "bonded": "O to 1 Ir (×2); C to 1 Ir; H to 1 Ir"}}, "at_the_top": {"bonds_to_the_slab_Å": {"O6–Ir(s)": [2.08], "C7–Ir(s)": [2.1], "H8–Ir(s)": [1.72], "O14–Ir(s)": [2.08]}, "own_bonds_Å": {"C1–C5": 1.5, "C5–O6": 1.27, "C5–C7": 1.45, "C7–C9": 1.45, "C9–C10": 1.5, "C9–O14": 1.27}, "bader_charge_e": -0.42, "bader_charges_e": {"C1": 0.02, "C5": 0.78, "O6": -1.04, "C7": -0.17, "C9": 0.78, "C10": 0.02, "O14": -1.04}, "work_function_eV": {"clean": 5.75, "with_it": 4.17}, "d_band_centre_of_the_bonded_atoms_when_clean_eV": -2.13, "largest_move_of_a_slab_atom_Å": 0.13, "wavenumbers_cm-1": "728i 45 71 125 131 153 172 240 257 261 292 337 354 510 536 581 635 637 768 799 949 991 992 998 1006 1217 1319 1337 1344 1366 1394 1415 1424 1438 1440 1499 2951 2958 3015 3021 3055 3056", "structure_Å": "C1 0.00 0.00 4.21; H2 0.80 -0.71 4.45; H3 -0.97 -0.47 4.40; H4 0.11 0.88 4.86; C5 0.05 0.39 2.76; O6 -1.03 0.16 2.12; C7 1.17 1.00 2.08; H8 0.45 2.22 1.64; C9 2.29 1.64 2.75; C10 2.69 1.44 4.18; H11 2.72 0.38 4.45; H12 2.00 1.95 4.86; H13 3.69 1.88 4.31; O14 3.01 2.47 2.11; Ir(s) -1.18 0.30 0.05; Ir(s) 1.57 0.32 0.13; Ir(s) 0.17 2.73 0.03; Ir(s) 2.96 2.69 0.04"}}, "run_times": ["a search for a fragment's poses with the learned potential PET-MAD (110 atoms): 351 s on 16 vCPUs (AMD EPYC).", "a search for a step's saddles with the learned potential PET-MAD (110 atoms): 1,318 s on 16 vCPUs (AMD EPYC).", "rev-vdW-DF2 search for a saddle and its ends in our DFT code, with the learned potential PET-MAD choosing the steps (110 atoms): 1,124 s on 16 vCPUs (AMD EPYC).", "rev-vdW-DF2 relaxation of a slab in our DFT code (96 atoms): 58 s on 16 vCPUs (AMD EPYC).", "rev-vdW-DF2 single point on a slab in our DFT code, with a search for lower electronic states, 3 runs (96 to 110 atoms): 37 to 456 s each on 16 vCPUs (AMD EPYC).", "r²SCAN+rVV10 single point on a slab in our DFT code, with a search for lower electronic states, 2 runs (96 to 110 atoms): 240 to 276 s each on 16 vCPUs (AMD EPYC).", "optB88-vdW single point on a slab in our DFT code, with a search for lower electronic states, 2 runs (96 to 110 atoms): 69 to 70 s each on 16 vCPUs (AMD EPYC).", "RPBE single point on a slab in our DFT code, with a search for lower electronic states, 2 runs (96 to 110 atoms): 52 to 62 s each on 16 vCPUs (AMD EPYC).", "searches for saddles and their ends with a learned potential, and not DFT (110 atoms): 26 s on one shared H100.", "rev-vdW-DF2 force constants of an adsorbate by finite differences in our DFT code, 3 runs (110 atoms): 627 to 753 s each on 16 vCPUs (AMD EPYC)."]}